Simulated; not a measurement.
{"formula": "K2TlYO4", "space_group": "P2/m", "property": "relaxed structure and formation energy", "method": {"name": "r²SCAN", "program": "our DFT code", "known_error": "On oxides and halides in our tests, it missed measured formation enthalpies by 0.07 eV per atom and volumes by 1% on average. Its competing phases and elements may have used any of our builds. Put on one zero, their energies agreed within 0.13 meV per atom in nine of ten, but about one magnetic run in fifty ended in another state."}, "notes": ["A learned potential took the relaxation's first steps, and DFT finished it. No distortion of lower symmetry was looked for, except any that an order of spins or orbitals brings, so the crystal may be unstable against one.", "The values with spin–orbit coupling rest on a further run, with no atom moved. All the others leave it out. In our tests on six compounds, our DFT code and VASP differed by 0.01 eV per atom on average in the coupling's effect on the formation energy.", "The hull is built from a list of measured and predicted phases of these elements, in the same method. Most of those were relaxed by a learned potential and then loosely by DFT, which in a few left the potential's cell as it was.", "In our tests the cohesive energies of 22 transition metals missed by 0.4 eV per atom on average, and a compound carries its elements' errors in proportion.", "Without spin–orbit coupling, which lowers free atoms of Tl, Pb, Bi and Po, the cohesive energy is too high.", "A label such as K1 counts that element's sites, in the structure's order.", "The formation energy is relative to bcc K, hcp Tl, hcp Y (ferromagnetic in r²SCAN, unlike the real metal; the moments lower that metal by about 40 meV per Y atom) and O₂ molecules.", "Our list of phases has no other structure of this formula, so none was compared.", "The gap in r²SCAN is typically 20 to 30% too narrow, by our tests."], "structure": {"cell": {"a": 5.946, "b": 3.448, "c": 6.526, "beta": 108.31}, "sites": [["K", "1a", 0, 0, 0], ["K", "1e", 0.5, 0.5, 0], ["Tl", "1f", 0, 0.5, 0.5], ["Y", "1g", 0.5, 0, 0.5], ["O", "2m", 0.2329, 0, 0.694], ["O", "2n", 0.2787, 0.5, 0.3064]], "relaxed_in": "r²SCAN", "before_relaxation": {"source": "a calculated one from the Alexandria database", "space_group": "P2/m", "cell": {"a": 6.03, "b": 3.491, "c": 6.606, "beta": 108.31}, "sites": [["K", "1a", 0, 0, 0], ["K", "1e", 0.5, 0.5, 0], ["Tl", "1f", 0, 0.5, 0.5], ["Y", "1g", 0.5, 0, 0.5], ["O", "2m", 0.2345, 0, 0.6946], ["O", "2n", 0.28, 0.5, 0.3064]]}}, "values": {"formation_energy_eV_per_atom": -2.077, "energy_above_hull_meV_per_atom": 21, "cohesive_energy_eV_per_atom": 4.49, "band_gap_eV": 1.83, "gap_is_direct": false, "least_direct_gap_eV": 2.05, "density_g_per_cm3": 5.69, "volume_Å3_per_atom": 15.88, "magnetic_order": "none", "formation_energy_with_spin_orbit_eV_per_atom": -2.066, "band_gap_with_spin_orbit_eV": 1.82, "least_direct_gap_with_spin_orbit_eV": 2.02, "dimensions_of_bonding": 3, "is_polar": false, "nearest_neighbours_Å": {"Y–O": 2.29, "Tl–O": 2.32, "K–O": 2.72}, "neighbours": {"K1": "6 O at 2.76 Å [KO₆ octahedron, angles 77 to 103°]", "K2": "6 O (2 at 2.72 and 4 at 2.74 Å) [KO₆ octahedron, angles 77 to 103°]", "Tl": "6 O (4 at 2.32 and 2 at 2.38 Å) [TlO₆ octahedron, angles 84 to 96°]", "Y": "6 O (4 at 2.29 and 2 at 2.32 Å) [YO₆ octahedron, angles 82 to 98°]", "O1": "1 Y at 2.32 Å, 2 Tl at 2.32 Å and 3 K (2 at 2.74 and 1 at 2.76 Å)", "O2": "2 Y at 2.29 Å, 1 Tl at 2.38 Å and 3 K (1 at 2.72 and 2 at 2.76 Å)"}, "shortest_distances_of_other_pairs_Å": {"K–K": 3.44, "Tl–Y": 3.44, "Tl–Tl": 3.45, "Y–Y": 3.45, "K–Tl": 3.66, "K–Y": 3.66}, "lowest_mixture_of_other_formulas": [{"formula": "KTlO2", "space_group": "R-3m", "share_of_atoms": 0.5, "formation_energy_eV_per_atom": -1.182, "structure_is_from": "the Materials Project"}, {"formula": "KYO2", "space_group": "R-3m", "share_of_atoms": 0.5, "formation_energy_eV_per_atom": -3.015, "structure_is_from": "the Materials Project"}], "energy_above_that_mixture_meV_per_atom": 21}, "notes_on_the_results": {"notes": ["Through its 6 O, Tl shares edges with 2 Tl and 4 Y. Through its 6 O, Y shares edges with 4 Tl and 2 Y. That count leaves out K.", "No moments survive from a start with parallel spins.", "The band gap is indirect, from the zone-boundary point k = (0.5, 0, 0) to Γ. The least direct gap lies at Γ. Here k is in the reciprocal axes of the conventional cell."]}, "run_times": {"relaxation_and_ground_state": ["The learned potential PET-MAD, first guess at the structure, which DFT may not use (8 atoms): 11 s on 4 vCPUs (AMD EPYC).", "Our DFT code, r²SCAN single point, 3 runs (8 atoms): from 8 s (80 k-points, spin-polarised) to 16 s (300 k-points) on 4 vCPUs (Intel Xeon), summing to 32 s.", "Our DFT code, r²SCAN relaxation (8 atoms, 80 k-points, 4 steps): 11 s on 4 vCPUs (Intel Xeon).", "Our DFT code, r²SCAN single point with band energies, 2 runs (8 atoms, 80 k-points): 10 s (bands at 138 k-points) and 13 s (bands at 50 k-points) on 4 vCPUs (Intel Xeon).", "Our DFT code, r²SCAN+SOC single point with band energies (8 atoms, 50 k-points, bands at 13 k-points): 14 s on 4 vCPUs (Intel Xeon).", "Together these used 6.1 vCPU-minutes."]}}